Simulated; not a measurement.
{"formula": "WTe2", "space_group": "Pmn2_1", "property": "a first look at the phonon spectrum and its stability", "method": {"name": "harmonic phonons in a learned potential, starting from the crystal as relaxed in r²SCAN+rVV10", "program": "the learned potential PET-OMat", "settings": {"potential": "PET-OMat"}, "run_in": "PET-OMat", "by_quantity": ["standard entropy: PET-OMat, harmonic, on a structure that the potential relaxed and DFT didn't, at 298 K", "heat capacity: PET-OMat, harmonic, at constant volume, on a structure that the potential relaxed and DFT didn't, at 298 K", "highest phonon at Γ without LO–TO splitting: PET-OMat, harmonic, on a structure that the potential relaxed and DFT didn't"], "in_general": "The potential, and not DFT, relaxes the crystal. Force constants come from moving each atom in a supercell. A potential has no electric fields or spins, so the LO–TO splitting is missing. In PET-MAD, 14 of 217 non-magnetic crystals known at room temperature have imaginary modes, and nine in ten of the stable ones' entropies lie within 8% of measured ones (CRC Handbook; Robie and Hemingway, 1995). The potential gives the forces, and no DFT is run. Our own scripts relax the crystal, and find the force constants and frequencies at the calculated wavevectors. phonopy interpolates, and the scripts sum over its modes.", "caveats": ["PET-OMat learned no dispersion forces, so the low modes that move whole layers, chains or molecules are unsure."]}, "notes": ["Dispersion: every mode's frequency in cm⁻¹ along three lines from Γ, in the reciprocal axes of the conventional cell, up to the wave that doubles the primitive cell. A point with * is interpolated."], "caution": "Some of these results are doubtful; see the notes after them.", "structure": {"cell": {"a": 3.5, "b": 6.278, "c": 14.383}, "sites": [["W", "2a", 0, 0.0565, 0], ["W", "2a", 0, 0.5882, 0.4853], ["Te", "2a", 0, 0.1921, 0.3914], ["Te", "2a", 0, 0.3144, 0.8481], ["Te", "2a", 0, 0.6603, 0.0938], ["Te", "2a", 0, 0.8453, 0.6371]], "relaxed_in": "r²SCAN+rVV10", "starting_structure": "a calculated one from the Materials Project"}, "values": {"has_no_imaginary_phonon_by_a_learned_potential": true, "lowest_optical_phonon_at_Γ_(negative_if_imaginary)_by_a_learned_potential_in_cm⁻¹": 5, "highest_phonon_at_Γ_without_the_LO_shift_by_a_learned_potential_in_cm⁻¹": 228, "lowest_phonon_among_the_waves_that_double_the_cell_(negative_if_imaginary)_by_a_learned_potential_in_cm⁻¹": 2, "most_imaginary_phonon_(negative_or_0_if_there_is_none)_by_a_learned_potential_in_cm⁻¹": 0, "top_of_the_phonon_spectrum_by_a_learned_potential_in_cm⁻¹": 228, "mean_phonon_frequency_by_a_learned_potential_in_cm⁻¹": 129, "ratio_of_the_lowest_phonon_gap's_upper_edge_to_its_lower_(1_if_there_is_no_gap)_by_a_learned_potential": 1, "zero-point_energy_by_a_learned_potential_in_meV_per_atom": 24.0, "vibrational_entropy_at_298_K_by_a_learned_potential_in_J/(K·mol_of_atoms)": 40.0, "harmonic_heat_capacity_at_298_K_by_a_learned_potential_in_J/(K·mol_of_atoms)": 24.0}, "notes_on_the_results": {"notes": ["Harmonic phonons in the learned potential PET-OMat, which learned PBE, from moving each atom in a supercell at least 13 Å across. The potential itself relaxed the crystal, to 28.31 Å³ per atom (with c 8% longer than in r²SCAN+rVV10), and every value here is for that structure, which DFT didn't relax. PET-OMat learned no dispersion forces, so the low modes that move whole layers, chains or molecules are unsure.", "Structure as PET-OMat, and not DFT, relaxed it: {\"group\": \"Pmn2_1\", \"cell\": {\"a\": 3.462, \"b\": 6.331, \"c\": 15.501}, \"sites\": [[\"W\", \"2a\", 0, 0.0485, 0], [\"W\", \"2a\", 0, 0.5946, 0.4877], [\"Te\", \"2a\", 0, 0.1996, 0.397], [\"Te\", \"2a\", 0, 0.3056, 0.8578], [\"Te\", \"2a\", 0, 0.653, 0.0907], [\"Te\", \"2a\", 0, 0.8518, 0.6298]]} Neighbours: W1 has 6 Te at 2.73 to 2.87 Å and 4 W (2 at 2.85 and 2 at 3.46 Å) [WTe₆ octahedron, angles 75 to 117°]. W2 has 6 Te at 2.73 to 2.87 Å and 4 W (2 at 2.85 and 2 at 3.46 Å) [WTe₆ octahedron, angles 75 to 117°]. Te1 has 3 W (2 at 2.83 and 1 at 2.87 Å). Te2 has 3 W (2 at 2.73 and 1 at 2.74 Å). Te3 has 3 W (2 at 2.83 and 1 at 2.87 Å). Te4 has 3 W (2 at 2.73 and 1 at 2.74 Å).", "Stability: no mode is imaginary at the wavevectors that were calculated, and the interpolation finds none between them, though it can miss a weak instability to a uniform strain. But the mode of 2 cm⁻¹ at q = (0, 0, 1/2) is within the calculation's noise of zero, and so might be imaginary. Here q is in the reciprocal axes of the conventional cell.", "At Γ the optical modes are at 5, 12, 18, 75, 77, 90, 90, 100, 101, 109, 110, 115, 117, 119, 120, 128 (×2), 130, 131, 146, 146, 146, 148, 161, 162, 169, 169, 199, 199, 208, 209, 227 and 228 cm⁻¹. No mode elsewhere is higher.", "On the zone's boundary, where a wave doubles the cell, the lowest mode at each point is 2 cm⁻¹ at q = (0, 0, 1/2), 36 cm⁻¹ at q = (0, 1/2, 0), 37 cm⁻¹ at q = (0, 1/2, 1/2), 43 cm⁻¹ at q = (1/2, 1/2, 0), 43 cm⁻¹ at q = (1/2, 1/2, 1/2), 51 cm⁻¹ at q = (1/2, 0, 0) and 51 cm⁻¹ at q = (1/2, 0, 1/2). The softest has 58% of its kinetic energy on Te and 42% on W, and moves the atoms mostly along b.", "The spectrum has no gap wider than 6 cm⁻¹.", "The mean frequency is 129 cm⁻¹. By element it is 140 for W and 124 for Te. At 298 K the root-mean-square displacement along one axis, averaged over all directions, is 0.100 Å for W and 0.108 Å for Te. No displacement here counts as a value, and each may be far off, since they rest on a mode that is too near zero beside the calculation's noise.", "The zero-point energy is 24.0 meV per atom, and the vibrational free energy, with it, is −44 meV per atom at 298 K, −198 at 600 K and −463 at 1000 K. At 298 K the entropy is 40.0 and the heat capacity at constant volume 24.0 J/(K·mol of atoms), which is 96% of 3R. These leave out anharmonicity, thermal expansion and any part of the electrons or spins.", "Along (ζ, 0, 0), ζ = 0: 0 (×3), 5, 12, 18, 75, 77, 90, 90, 100, 101, 109, 110, 115, 117, 119, 120, 128 (×2), 130, 131, 146, 146, 146, 148, 161, 162, 169, 169, 199, 199, 208, 209, 227, 228; ζ = 1/4*: 36, 39, 50, 51, 60, 61, 79, 79, 92, 93, 112, 112, 116, 116, 123, 123, 124, 125, 129, 130, 134, 135, 140, 140, 161, 162, 168, 169, 174, 174, 196, 196, 205, 206, 220, 220; ζ = 1/2: 51 (×2), 54 (×2), 79 (×2), 81 (×2), 108 (×2), 109 (×2), 115 (×2), 116 (×2), 141 (×2), 142 (×2), 147 (×2), 148 (×2), 168 (×2), 168 (×2), 186 (×2), 186 (×2), 209 (×2), 210 (×2).", "Along (0, ζ, 0), ζ = 0: as above; ζ = 1/4*: 13, 20, 33, 35, 51, 52, 67, 69, 85, 85, 99, 100, 106, 107, 108, 109, 120, 122, 124, 125, 136, 136, 146, 147, 149, 151, 160, 161, 163, 164, 201, 201, 204, 205, 226, 227; ζ = 1/2: 36, 39, 46, 47, 60, 60, 68, 68, 86, 86, 102, 102, 104, 104, 107, 107, 112, 113, 119, 119, 139, 139, 147 (×2), 153, 154, 157, 157, 160 (×2), 200, 200, 204, 204, 225, 225.", "Along (0, 0, ζ), ζ = 0: as above; ζ = 1/4*: 1, 3, 5, 8, 11, 17, 76, 77, 90, 90, 100, 100, 109, 109, 115, 116, 119, 120, 128 (×2), 130, 131, 146, 146, 146, 148, 161, 161, 169, 169, 199, 199, 208, 209, 227, 228; ζ = 1/2: 2 (×2), 9 (×2), 13 (×2), 76 (×2), 90 (×2), 100 (×2), 109 (×2), 115 (×2), 120 (×2), 128 (×2), 130 (×2), 146 (×2), 147 (×2), 161 (×2), 169 (×2), 199 (×2), 209 (×2), 228 (×2)."]}, "run_times": {"this_calculation": ["The learned potential PET-OMat, relaxation, and finite-displacement phonons in a supercell (192 atoms, 72 displacements): 50 s on 4 vCPUs (AMD EPYC).", "phonopy, phonon spectrum and thermal properties from given force constants (12 atoms): 2 s on 4 vCPUs (AMD EPYC).", "phonopy, phonon dispersion from given force constants (12 atoms): 2 s on 4 vCPUs (AMD EPYC).", "Together these used 3.6 vCPU-minutes."]}}